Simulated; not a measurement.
{"formula": "KMgF3", "space_group": "Pm-3m", "property": "formation and cohesive energy", "units": {"formation energy": "eV per atom", "cohesive energy": "eV per atom"}, "notes": ["The measured volume is a single paper's, mostly at room temperature, and other papers' can differ from it by 1 or 2%.", "These energies are for 0 K, without zero-point motion, and without spin–orbit coupling unless their method names it.", "The starting structure is a measured one from the Crystallography Open Database, with 5 atoms in the primitive cell.", "A method without structure_from relaxed the crystal itself. Its time sums all of its runs on this crystal, with any search of magnetic orders. A method with structure_from starts from that ground state, whose runs its time leaves out, and so does one with relaxed_again_from, which then relaxes the crystal by its own method. Runs on elements and free atoms, which many crystals share, are mostly left out too. Machines differ, so like runs' times can differ severalfold. K-points are counted before symmetry."], "calculated": {"the local density approximation": [{"method": "LDA", "program": "our DFT code", "notes": ["Its PAW files were made for PBE, and in tests two programs' LDA formation energies typically differed by 0.01 eV per atom, and by 0.02 in oxides."], "values": {"formation energy": -3.539}, "vCPU_hours": 0.0067, "longest_run": "Our DFT code, LDA relaxation (5 atoms, 128 k-points, 4 steps): 2 s on 4 vCPUs (AMD EPYC)"}], "GGAs": [{"method": "BLYP", "program": "our DFT code", "values": {"formation energy": -3.426}, "vCPU_hours": 0.0067, "longest_run": "Our DFT code, BLYP relaxation (5 atoms, 128 k-points, 5 steps): 2 s on 4 vCPUs (AMD EPYC)"}, {"method": "PBE", "program": "our DFT code", "values": {"formation energy": -3.272}, "vCPU_hours": 0.0089, "longest_run": "Our DFT code, PBE single point (5 atoms, 9×9×9 k-mesh): 3 s on 4 vCPUs (Intel Xeon)"}, {"method": "PBEsol", "program": "our DFT code", "values": {"formation energy": -3.295}, "vCPU_hours": 0.0089, "longest_run": "Our DFT code, PBEsol single point (5 atoms, 128 k-points, spin-polarised): 3 s on 4 vCPUs (Intel Xeon Platinum 8488C)"}, {"method": "revPBE", "program": "our DFT code", "values": {"formation energy": -3.15}, "vCPU_hours": 0.0078, "longest_run": "Our DFT code, revPBE relaxation (5 atoms, 128 k-points, 6 steps): 3 s on 4 vCPUs (AMD EPYC)"}, {"method": "RPBE", "program": "our DFT code", "values": {"formation energy": -3.155}, "vCPU_hours": 0.0067, "longest_run": "Our DFT code, RPBE relaxation (5 atoms, 128 k-points, 6 steps): 2 s on 4 vCPUs (AMD EPYC)"}], "GGAs with dispersion forces": [{"method": "BEEF-vdW", "program": "VASP 6.6.1", "values": {"formation energy": -3.432}}, {"method": "optB86b-vdW", "program": "VASP 6.6.1", "values": {"formation energy": -3.465}}, {"method": "optB88-vdW", "program": "VASP 6.6.1", "values": {"formation energy": -3.556}}, {"method": "PBE+D3", "program": "our DFT code", "values": {"formation energy": -3.349}, "vCPU_hours": 0.017, "longest_run": "Our DFT code, PBE+D3 relaxation (5 atoms, 128 k-points, 5 steps): 7 s on 4 vCPUs (Intel Xeon)"}, {"method": "rev-vdW-DF2", "program": "VASP 6.6.1", "values": {"formation energy": -3.442}}, {"method": "revPBE+D3", "program": "our DFT code", "values": {"formation energy": -3.291}, "vCPU_hours": 0.0078, "longest_run": "Our DFT code, revPBE+D3 relaxation (5 atoms, 128 k-points, 5 steps): 2 s on 4 vCPUs (AMD EPYC)"}, {"method": "rVV10", "program": "VASP 6.6.1", "values": {"formation energy": -3.478}}, {"method": "vdW-DF-cx", "program": "VASP 6.6.1", "values": {"formation energy": -3.386}}, {"method": "vdW-DF2", "program": "VASP 6.6.1", "values": {"formation energy": -3.643}}, {"method": "vdW-DF3-opt2", "program": "VASP 6.6.1", "values": {"formation energy": -3.471}}], "meta-GGAs": [{"method": "LAK", "program": "VASP 6.6.1", "values": {"formation energy": -3.686}}, {"method": "MS2", "program": "VASP 6.6.1", "values": {"formation energy": -3.294}}, {"method": "revTPSS", "program": "VASP 6.6.1", "notes": ["In our tests this functional took one or more elements, which it isn't run on, to energies that seem too low by over 0.1 eV per atom. A compound could do the same."], "values": {"formation energy": -3.264}}, {"method": "r²SCAN", "program": "our DFT code", "values": {"formation energy": -3.577, "cohesive energy": 4.62}, "vCPU_hours": 0.011, "longest_run": "Our DFT code, r²SCAN single point (5 atoms, 128 k-points, spin-polarised): 3 s on 4 vCPUs (Intel Xeon)"}, {"method": "r²SCAN", "program": "VASP 6.6.1", "values": {"formation energy": -3.599, "cohesive energy": 4.61}}, {"method": "r²SCAN+D3", "program": "our DFT code", "values": {"formation energy": -3.619}, "vCPU_hours": 0.01, "longest_run": "Our DFT code, r²SCAN+D3 single point (5 atoms, 128 k-points, spin-polarised): 2 s on 4 vCPUs (AMD EPYC)"}, {"method": "r²SCAN+D4", "program": "our DFT code", "values": {"formation energy": -3.603}, "vCPU_hours": 0.01, "longest_run": "Our DFT code, r²SCAN+D4 relaxation (5 atoms, 128 k-points, 4 steps): 3 s on 4 vCPUs (AMD EPYC)"}, {"method": "r²SCAN+rVV10", "program": "our DFT code", "values": {"formation energy": -3.624, "cohesive energy": 4.7}, "vCPU_hours": 0.016, "longest_run": "Our DFT code, r²SCAN+rVV10 single point (5 atoms, 128 k-points, spin-polarised): 4 s on 4 vCPUs (AMD EPYC)"}, {"method": "r²SCAN-L", "program": "VASP 6.6.1", "notes": ["In our tests this functional took one or more elements, which it isn't run on, to energies that seem too low by over 0.1 eV per atom. A compound could do the same."], "values": {"formation energy": -3.435}}, {"method": "SCAN", "program": "VASP 6.6.1", "values": {"formation energy": -3.618}}], "hybrid functionals": [{"method": "B3LYP", "program": "our DFT code", "values": {"formation energy": -3.584}, "vCPU_hours": 0.078, "longest_run": "Our DFT code, B3LYP relaxation (5 atoms, 54 k-points, 4 steps): 10 s on 16 vCPUs (Intel Xeon)"}, {"method": "HSE06", "program": "our DFT code", "values": {"formation energy": -3.415}, "vCPU_hours": 0.087, "longest_run": "Our DFT code, HSE06 relaxation (5 atoms, 54 k-points, 4 steps): 10 s on 16 vCPUs (Intel Xeon)"}, {"method": "HSE06+D3", "program": "our DFT code", "values": {"formation energy": -3.509}, "vCPU_hours": 0.11, "longest_run": "Our DFT code, HSE06+D3 relaxation (5 atoms, 54 k-points, 4 steps): 12 s on 16 vCPUs (AMD EPYC)"}, {"method": "HSEsol", "program": "our DFT code", "values": {"formation energy": -3.451}, "vCPU_hours": 0.059, "longest_run": "Our DFT code, HSEsol relaxation (5 atoms, 54 k-points, 4 steps): 6 s on 16 vCPUs (AMD EPYC)"}, {"method": "PBE0", "program": "our DFT code", "values": {"formation energy": -3.428}, "vCPU_hours": 0.053, "longest_run": "Our DFT code, PBE0 relaxation (5 atoms, 54 k-points, 4 steps): 6 s on 16 vCPUs (AMD EPYC)"}, {"method": "r²SCAN0", "program": "our DFT code", "values": {"formation energy": -3.652}, "vCPU_hours": 0.058, "longest_run": "Our DFT code, r²SCAN0 relaxation (5 atoms, 54 k-points, 4 steps): 6 s on 16 vCPUs (AMD EPYC)"}, {"method": "r²SCANh", "program": "our DFT code", "values": {"formation energy": -3.608}, "vCPU_hours": 0.077, "longest_run": "Our DFT code, r²SCANh relaxation (5 atoms, 54 k-points, 4 steps): 8 s on 16 vCPUs (AMD EPYC)"}]}, "without_a_value": [{"methods": ["AM05 in VASP"], "why": "It ran, and gave no value of this that we count. Its report says: Elemental F couldn't be calculated in AM05, so there is no formation energy."}, {"methods": ["OFR2 in VASP"], "why": "Our set-up doesn't run it."}]}